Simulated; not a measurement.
{"formula": "K2Mg2Nb4O13", "space_group": "C2/m", "property": "refractive index and optical absorption", "method": {"name": "r²SCAN by independent particles, moved to HSE06's gap, without excitons, local fields, phonons or spin–orbit coupling", "program": "dft", "known_error": "In our tests on 54 crystals with direct gaps over 1.2 eV, it missed the refractive index measured below the gap by 3% on average, while Abbe numbers were about a quarter too high, and absorption near the edge was often only half the measured."}, "notes": ["The onsets share the error of HSE06's gap. In our tests on 35 oxides of early transition metals to which it gave over 4 eV, HSE06's gap was always wider than the measured one, mostly an edge of absorption, by 1.0 eV on average.", "Coordinates of k are in the reciprocal axes of the conventional cell.", "The remaining notes are on the crystal's structure and ground state.", "In a wide-gap oxide of Ti, V, Nb, Ta, Mo or W, the gap in r²SCAN is typically 0 to 15% below the measured edge of absorption, by our tests."], "values": {"refractive_index_at_long_wavelengths": 1.95, "electronic_permittivity": 3.81, "refractive_index_at_589_nm": 2.0, "refractive_index_at_589_nm_by_polarisation": {"at 7° from a": 1.93, "along b": 1.99, "nearly perpendicular to the ab plane": 2.07}, "birefringence_at_long_wavelengths": 0.124, "birefringence_at_589_nm": 0.134, "abbe_number": 30, "onset_of_direct_absorption_at_1_per_μm_eV": 4.71, "onset_above_band_gap_eV": 0.23, "onset_of_direct_absorption_at_10_per_μm_eV": 5.43, "direct_absorption_at_589_nm_per_μm": 0, "efficiency_of_an_ideal_solar_cell_0.5_μm_thick_by_direct_absorption_percent": 0.0}, "structure": {"cell": {"a": 15.878, "b": 3.893, "c": 9.477, "beta": 99.41}, "sites": [["K", "4i", 0.4466, 0, 0.2468], ["Mg", "4i", 0.2374, 0, 0.7645], ["Nb", "4i", 0.1211, 0, 0.0808], ["Nb", "4i", 0.1632, 0, 0.4314], ["O", "2a", 0, 0, 0], ["O", "4i", 0.0671, 0, 0.2997], ["O", "4i", 0.1312, 0, 0.6069], ["O", "4i", 0.1652, 0, 0.9179], ["O", "4i", 0.2268, 0, 0.2406], ["O", "4i", 0.2994, 0, 0.5673], ["O", "4i", 0.3702, 0, 0.887]], "relaxed_in": "r²SCAN", "starting_structure": "a calculated one from the Open Quantum Materials Database"}, "ground_state": {"method": "r²SCAN", "program": "dft", "energy_above_hull_meV_per_atom": 12, "magnetic_order": "none"}, "notes_on_the_results": {"notes": ["Every transition is moved up by 1.04 eV, which makes the least direct gap 4.71 eV, as in HSE06. The band gap in HSE06 is 4.48 eV, and without phonons nothing is absorbed between the two.", "The transition across r²SCAN's least direct gap, at a point near k = (0.4, 0, −0.07), is weak: its Kane energy 2|p|²/m is 0.03 eV, as a mean over polarisations. The first transition at that point whose mean Kane energy is 1 eV or more lies 1.53 eV higher.", "Some polarisation reaches 1 per μm at 4.71 eV, and at 5.35 eV all of them do, a spread of 0.64 eV. The first polarisation lies along b and the last at 36° from c, 90° apart.", "Up to 12 eV, the mean ε₂, smoothed by 0.1 eV, has peaks of 6.5 at 6.3 eV and 4.6 at 10.3 eV."]}, "run_times": {"this_property": ["HSE06 single point with band energies (21 atoms, 25 k-points, bands at 8 k-points): 15 s on 16 vCPUs (AMD EPYC).", "r²SCAN single point with independent-particle optics (21 atoms, 60 k-points, 167 bands, k·p interpolation between the k-points): 81 s on 4 vCPUs (Intel Xeon).", "r²SCAN single point with independent-particle optics (21 atoms, 60 k-points, 1 k-point for the optics, 57 empty bands): 50 s on 4 vCPUs (Intel Xeon).", "Together these used 13 vCPU-minutes."]}}